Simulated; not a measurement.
{"formula": "Cr2NiRh", "space_group": "Pmmn", "property": "electric field gradients and quadrupole couplings", "method": {"name": "r²SCAN", "program": "our DFT code", "known_error": "In our tests on 74 crystals, none a known magnet or with a U, 83 quadrupole couplings lay typically 10% from the measured ones, but small ones can be far off, and in four salts with nearly degenerate d orbitals Fe's Mössbauer splittings were mostly 1.6 to 3 times too large."}, "notes": ["The gradients are for atoms at rest. Vzz is the tensor's principal value of largest size. A coupling is the size of eQVzz/h, for the isotope's tabulated quadrupole moment Q (Stone, IAEA, INDC(NDS)-0833, 2021).", "The gradient at Ni is less sure than the known error says. In our repeats of gradients over 0.3 × 10²¹ V/m² that passed our other checks, our DFT code's and VASP's sizes differed by over a quarter at 17 of 48 sites of Ni and 12 of 44 of Ir, against 4% of all others.", "The gradients are those of the magnetic state, whose order, uneven filling of the orbitals or slight distortion can give a site a gradient or an asymmetry that the structure's symmetry forbids. Where it makes a site's atoms differ, the largest is given. An NQR line leaves out the hyperfine field of that order, which would split it.", "The remaining notes are on the crystal's structure and ground state.", "r²SCAN puts the magnetic metals Cr, Fe and Co too low in energy beside many of their compounds, so one that has been made can seem unstable, most of all where that element is among its competing phases.", "r²SCAN can give a metal moments that are too large, or that the real one lacks, and can choose the wrong order.", "r²SCAN's large moments on Cr made several metals' volumes over 5% too large in our tests."], "caution": "Some of these results are doubtful; see the notes after them.", "values": {"sites": {"Cr": {"Vzz_1e21_V_per_m2": -1.15, "asymmetry": 0.38, "Vzz_axis": "along c", "isotope": "53Cr", "quadrupole_coupling_size_MHz": 4.18, "highest_NQR_line_MHz": 2.14}, "Ni": {"Vzz_1e21_V_per_m2": 1.65, "asymmetry": 0.65, "isotope": "61Ni", "quadrupole_coupling_size_MHz": 6.47, "highest_NQR_line_MHz": 3.46}, "Rh": {"Vzz_1e21_V_per_m2": 2.73, "asymmetry": 0.53}}}, "structure": {"origin_choice": 2, "cell": {"a": 4.208, "b": 5.223, "c": 4.609}, "sites": [["Cr", "4e", 0.25, 0.0006, 0.1713], ["Ni", "2a", 0.25, 0.25, 0.6715], ["Rh", "2b", 0.25, 0.75, 0.6605]], "relaxed_in": "r²SCAN", "starting_structure": "a calculated one from the Alexandria database"}, "ground_state": {"method": "r²SCAN", "program": "our DFT code", "energy_above_hull_meV_per_atom": 16, "magnetic_order": "antiferromagnetic"}, "notes_on_the_results": {"notes": ["By Löwdin's projections, Cr's d orbitals hold 5.03 electrons, and dxy + dx²−y² − (dxz + dyz)/2 − dz² is −0.02, with z along the axis of Vzz. These counts move charge from anions to cations, so they compare only between sites with like neighbours, and to about 0.03 electron. A positive imbalance makes Vzz more positive, but uneven p orbitals, which aren't counted, often outweigh it.", "At Ni and Rh, a coarser mesh of k-points may change the gradient by up to a quarter, or by 0.04 × 10²¹ V/m² where it is small."]}, "run_times": {"this_property": ["Our DFT code, r²SCAN single point with electric field gradients, 2 runs (16 atoms, spin-polarised): 34 s (432 k-points) and 47 s (880 k-points) on 16 vCPUs (AMD EPYC).", "Our DFT code, r²SCAN single point (16 atoms, 432 k-points, spin-polarised): 52 s on 16 vCPUs (AMD EPYC).", "Together these used 35 vCPU-minutes."]}}